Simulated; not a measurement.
{"formula": "Y2PtAu", "space_group": "Pmc2_1", "property": "relaxed structure and formation energy", "method": {"name": "r²SCAN", "program": "dft", "known_error": "On alloys and other crystals with few anions or none in our tests, it missed measured formation enthalpies by 0.05 eV per atom and volumes by 1.5% on average. Its competing phases and elements may have used any of our builds. Put on one zero, their energies agreed within 0.13 meV per atom in nine of ten, but about one magnetic run in fifty ended in another state."}, "notes": ["A learned potential took the relaxation's first steps, and DFT finished it. No distortion of lower symmetry was looked for, except any that an order of spins or orbitals brings, so the crystal may be unstable against one.", "The values with spin–orbit coupling rest on a further run, with no atom moved. All the others leave it out.", "The hull is built from a list of measured and predicted phases of these elements, in the same method. Most of those were relaxed by a learned potential and then loosely by DFT, which in a few left the potential's cell as it was.", "In our tests the cohesive energies of 22 transition metals missed by 0.4 eV per atom on average, and a compound carries its elements' errors in proportion.", "The states at the Fermi level are averaged over about 0.1 eV.", "A label such as Y1 counts that element's sites, in the structure's order.", "The formation energy is relative to hcp Y (ferromagnetic in r²SCAN, unlike the real metal; the moments lower that metal by about 40 meV per Y atom), fcc Pt and fcc Au."], "values": {"formation_energy_eV_per_atom": -1.155, "energy_above_hull_meV_per_atom": 0, "cohesive_energy_eV_per_atom": 5.49, "band_gap_eV": 0.0, "states_at_fermi_level_per_eV_per_atom": 0.56, "unenhanced_sommerfeld_coefficient_mJ_per_K2_per_mol_of_atoms": 1.32, "density_g_per_cm3": 10.32, "volume_Å3_per_atom": 22.93, "magnetic_order": "none", "formation_energy_with_spin_orbit_eV_per_atom": -1.16, "band_gap_with_spin_orbit_eV": 0.0, "states_at_fermi_level_with_spin_orbit_per_eV_per_atom": 0.58, "dimensions_of_bonding": 3, "is_polar": true, "nearest_neighbours_Å": {"Y–Pt": 2.89, "Pt–Au": 2.93, "Y–Au": 2.96}, "neighbours": {"Y1": "3 Pt (1 at 2.89, 1 at 3.01 and 1 at 3.07 Å), 4 Au at 3.03 Å and 2 Y at 3.67 Å", "Y2": "3 Au (1 at 2.96, 1 at 3.02 and 1 at 3.05 Å), 4 Pt (2 at 3.01 and 2 at 3.02 Å) and 8 Y at 3.67 to 3.84 Å", "Pt": "7 Y at 2.89 to 3.07 Å and 2 Au at 2.93 Å", "Au": "2 Pt at 2.93 Å and 7 Y at 2.96 to 3.05 Å"}, "shortest_distances_of_other_pairs_Å": {"Au–Au": 3.72, "Pt–Pt": 3.74}, "lowest_mixture_of_other_formulas": [{"formula": "Y4PtAu3", "space_group": "Pmm2", "share_of_atoms": 0.667, "formation_energy_eV_per_atom": -1.057, "structure_is_from": "Alexandria"}, {"formula": "YPt", "space_group": "Pnma", "share_of_atoms": 0.333, "formation_energy_eV_per_atom": -1.351, "structure_is_from": "the Materials Project"}], "energy_above_that_mixture_meV_per_atom": 0}, "structure": {"cell": {"a": 4.591, "b": 5.603, "c": 7.129}, "sites": [["Y", "2a", 0, 0.1163, 0], ["Y", "2b", 0.5, 0.4003, 0.3687], ["Pt", "2a", 0, 0.4005, 0.6419], ["Au", "2b", 0.5, 0.0937, 0.723]], "relaxed_in": "r²SCAN", "before_relaxation": {"source": "a guess, made by putting other elements into another crystal's structure, and relaxing or resizing it with learned potentials", "space_group": "Pmc2_1", "cell": {"a": 4.624, "b": 5.631, "c": 7.075}, "sites": [["Y", "2a", 0, 0.1113, 0], ["Y", "2b", 0.5, 0.4061, 0.3713], ["Pt", "2a", 0, 0.4046, 0.6435], ["Au", "2b", 0.5, 0.0876, 0.7229]]}}, "notes_on_the_results": {"notes": ["Another structure of this formula, one from Alexandria in space group P2_1/m, lies 4 meV per atom below the crystal, which counts as a tie, and has nearly the same volume.", "The relaxed crystal is itself among the listed phases, one built by analogy with a form of Er₂PtAu.", "No lower state came from starting with parallel or opposed spins."]}, "run_times": {"relaxation_and_ground_state": ["The learned potential PET-MAD, first guess at the structure, which DFT may not use (8 atoms): 11 s on 4 vCPUs (AMD EPYC).", "r²SCAN single point, 10 runs (8 atoms): from 13 s (192 k-points, light settings) to 32 s (180 k-points, spin-polarised, light settings) on 4 vCPUs (AMD EPYC), summing to 4.0 min.", "r²SCAN single point, 2 runs (16 atoms, 96 k-points, spin-polarised, light settings): 19 to 28 s each on 16 vCPUs (AMD EPYC).", "r²SCAN relaxation (8 atoms, 200 k-points, 4 steps): 11 s on 16 vCPUs (AMD EPYC).", "r²SCAN single point with band energies (8 atoms, 240 k-points, bands at 220 k-points): 13 s on 16 vCPUs (AMD EPYC).", "r²SCAN single point with density of states (8 atoms, 96 k-points, 768-point k-mesh for the density of states): 25 s on 4 vCPUs (AMD EPYC).", "r²SCAN+SOC single point with density of states (8 atoms, 96 k-points, 768-point k-mesh for the density of states): 39 s on 16 vCPUs (AMD EPYC).", "Together these used 48 vCPU-minutes."]}}